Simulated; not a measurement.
{"material": "amorphous SiO₂/largely crystalline HfO₂ with an oxide layer of 50% Dy and 50% Y", "family": "dipole layers between amorphous silica and largely crystalline hafnia", "design": {"dopant": "Dy", "codopant": "Y", "share": 50}, "added_cations_1e14_per_cm2": {"Dy": 3.63, "Y": 3.63}, "method": "Learned potentials made this structure. NEP89 quenched the two films, and PET-MAD relaxed them, and then, with every mass set to 25 u, melted the middle of the stack at 5000 K, held it at 3200 K for 4.5 ps, cooled it to 1400 K in 9 ps and then to 100 K, and relaxed it. r²SCAN in our DFT code at 500 eV (PAW, Γ point, dipole correction) then relaxed it for up to 12 steps, towards 0.12 eV/Å. Atoms tagged 0 stayed where the potentials put them, and those tagged 2 moved as one body. The undoped stacks' and crystalline oxides' values were calculated beforehand in our DFT code, with the same PAW files. A threshold shift is the vacuum step of a blank, which is the same stack with a layer of HfO₂, less this stack's. The learned potential is poor for open 4f shells, so it melted Y in place of Dy, and only the DFT relaxation tells the two apart. There Dy is trivalent, with its 4f electrons held in the core, so their levels are left out of the gap.", "check_against_measurements": "This method missed its check: for six elements, differences between mean shifts were 0.32 V off, where 0.25 was allowed and predicting no change gives 0.44. That supports a large change's direction, and not its size. The other quantities are unchecked. Measured with Dy alone, in other stacks: about −0.25 V from a 1 nm cap, of which an unknown share reached the interface (Van Elshocht et al., Journal of Vacuum Science and Technology B 27, 209, 2009). Measured with Y alone, in other stacks: −0.14 V for 0.1 nm of its oxide, and −0.22 V for 0.7 nm (Zheng et al., IEEE Transactions on Electron Devices, 2022).", "limits": "There is no silicon channel, gate metal or fixed charge, and the layer was put at the interface by hand. The potentials have no explicit long-range electrostatics. PET-MAD's energies favour large dipoles more than r²SCAN's do, so it probably exaggerates differences between layers. The slab's free faces can set its gap. The melt's height is fixed by an assumed volume for each oxide, which the added thickness mostly repeats.", "note": "This is one small glass. Its step scatters from glass to glass by 0.6 to 1.2 V, depending on the layer, so only the mean of many is a prediction. A state's shares are as our DFT code divides it among the atoms, and another division would give other shares.", "caution": "Some of these results are doubtful; see the notes after them.", "zero_of_the_shifts": "The blank only adds HfO₂ to HfO₂, which should shift nothing, yet its vacuum step lies 0.26 ± 0.05 V from that of the stack with no layer, for an unknown cause. So the zero of these shifts is unsure by about that much, and those from the blank were mostly more negative than the measured ones.", "threshold_shift_of_all_cells_V": {"mean": -0.301, "standard_error": 0.07, "cells": 128, "mean_from_the_stack_with_no_layer": -0.036}, "r2SCAN": {"vacuum_step_hafnia_less_silica_eV": 0.039, "slab_gap_eV": 3.624, "highest_filled_state_shares": {"O": 0.94, "Si": 0.01, "Hf": 0.01, "Y": 0.02, "Dy": 0.01}, "lowest_empty_state_shares": {"O": 0.62, "Si": 0.33, "Hf": 0.0, "Y": 0.01, "Dy": 0.05}, "threshold_shift_V": -1.861, "largest_force_left_eV_per_angstrom": 0.074, "dopants": {"Dy": {"effective_coordination_number": 5.49, "oxygen_bond_angstrom": 2.295, "share_of_its_oxygens_on_Si": 0.54, "share_of_its_oxygens_on_Hf": 0.38}, "Y": {"effective_coordination_number": 4.78, "oxygen_bond_angstrom": 2.238, "share_of_its_oxygens_on_Si": 0.53, "share_of_its_oxygens_on_Hf": 0.53}}, "Si_O_Si_bridges": 40, "oxygens_on_one_Si": 15, "O_O_bonds": 0}, "structure_from_the_learned_potentials": {"cell_angstrom": [10.5, 10.5, 29.0], "elements": "O O Si O O O O O O Si Si Si Si O O Si O Si O O O Si Si O O Si O O Si O O O O Si O Si Si O O Si O O O O O O O O Si O O O Si O O O O Si Si Si Si O Si Si O O O O O Si O O Hf O O Hf O Hf Hf O O O Hf Hf O O Hf O Hf O Hf O O O Hf O Hf O O O O O Hf O O O O O O O O O O O O O O O O Hf O O Hf Hf O O O Hf O O Hf Hf O O O Hf O O Hf Hf O Hf Hf Hf O O O Y Y O Y O Dy Dy O O Dy O O O O O Dy Y", "tags": "11001001010010001110111011101010100111100110100101100101011000010011101021212121212121112222221211111221222211121111211111121122221122221221212211111111111111111111", "positions_angstrom": [[9.877, 1.456, 16.148], [4.33, 8.483, 9.838], [0.344, 5.976, 6.133], [9.718, 9.804, 5.322], [4.671, 2.536, 10.314], [4.152, 6.838, 7.82], [7.251, 0.693, 5.206], [8.767, 3.821, 11.618], [0.529, 8.757, 7.441], [7.422, 1.213, 10.608], [0.458, 9.596, 8.813], [3.5, 6.407, 6.393], [3.587, 2.822, 13.834], [6.832, 5.11, 6.683], [0.654, 3.058, 7.865], [5.507, 4.121, 6.552], [6.97, 10.475, 9.673], [8.771, 7.896, 10.442], [8.23, 5.252, 9.196], [6.113, 8.684, 7.826], [0.214, 6.987, 14.138], [4.96, 3.99, 9.68], [7.831, 4.031, 10.24], [4.323, 5.068, 5.936], [3.229, 8.024, 11.997], [3.057, 9.091, 10.788], [5.54, 0.209, 13.778], [5.189, 3.599, 8.06], [0.906, 2.095, 9.118], [5.562, 2.706, 5.68], [3.034, 1.678, 14.886], [8.28, 10.356, 7.41], [8.867, 1.011, 11.333], [6.818, 10.139, 8.093], [4.544, 0.043, 5.29], [9.753, 7.988, 14.927], [3.394, 1.754, 10.92], [6.508, 6.231, 13.208], [9.569, 8.997, 9.565], [5.759, 1.071, 5.843], [3.595, 9.379, 7.44], [3.316, 4.321, 14.377], [7.635, 2.538, 9.645], [9.48, 6.137, 7.063], [2.404, 9.443, 14.89], [8.721, 3.647, 7.414], [3.735, 7.748, 5.431], [1.682, 9.166, 9.864], [0.486, 8.895, 5.806], [9.664, 7.882, 16.538], [0.046, 2.626, 10.355], [1.92, 6.02, 6.611], [4.563, 8.34, 8.244], [7.704, 1.86, 14.149], [1.916, 9.595, 5.362], [4.091, 5.257, 10.114], [0.292, 7.362, 5.237], [6.475, 7.14, 14.594], [6.276, 1.564, 13.437], [8.717, 0.44, 5.938], [3.476, 9.358, 5.812], [0.119, 4.393, 5.655], [10.071, 3.192, 6.649], [9.755, 2.327, 11.743], [9.642, 1.796, 5.936], [0.574, 0.648, 8.437], [3.474, 0.134, 11.117], [2.385, 2.016, 9.68], [2.998, 2.423, 12.338], [8.234, 5.179, 7.55], [7.207, 7.738, 10.476], [5.866, 0.78, 7.439], [6.588, 5.929, 22.267], [8.66, 3.112, 17.819], [4.839, 7.042, 21.976], [10.214, 6.954, 18.325], [6.586, 4.556, 23.739], [4.802, 4.253, 19.667], [1.34, 3.265, 23.367], [7.689, 8.439, 18.344], [3.09, 4.556, 23.738], [6.507, 0.107, 20.04], [8.339, 8.516, 23.363], [2.94, 1.766, 18.536], [1.341, 9.771, 21.78], [9.087, 4.531, 14.762], [8.37, 4.325, 19.566], [6.498, 0.217, 16.363], [3.088, 5.929, 22.265], [3.088, 9.806, 23.739], [10.089, 0.682, 22.263], [10.089, 4.559, 23.74], [3.089, 2.115, 23.794], [6.589, 7.365, 23.792], [1.33, 9.522, 19.602], [1.34, 4.52, 21.783], [8.419, 3.0, 15.661], [10.099, 5.694, 20.119], [5.184, 8.102, 14.561], [4.38, 0.352, 17.964], [10.038, 8.42, 19.719], [8.337, 4.52, 21.784], [8.339, 3.265, 23.367], [1.429, 8.166, 18.053], [10.089, 2.117, 23.791], [3.088, 7.365, 23.79], [4.839, 1.794, 21.977], [10.089, 7.368, 23.791], [5.236, 2.804, 13.77], [5.003, 8.081, 18.366], [0.082, 2.09, 13.06], [8.337, 9.77, 21.779], [9.92, 9.565, 14.614], [10.13, 0.45, 20.124], [4.856, 5.534, 18.109], [3.048, 0.46, 20.15], [8.338, 7.045, 21.976], [3.063, 3.137, 20.031], [8.5, 0.524, 18.212], [6.596, 6.752, 18.13], [6.556, 3.314, 16.284], [4.424, 3.023, 17.875], [10.175, 1.786, 18.369], [6.588, 0.68, 22.266], [10.073, 3.163, 19.909], [3.051, 8.437, 19.895], [10.088, 9.808, 23.733], [1.34, 8.516, 23.363], [4.838, 9.767, 21.782], [1.34, 1.797, 21.976], [8.4, 9.715, 19.705], [1.318, 4.336, 19.675], [4.84, 4.518, 21.781], [6.59, 2.115, 23.793], [6.589, 9.806, 23.738], [4.839, 8.513, 23.365], [6.584, 3.232, 19.648], [8.338, 1.796, 21.975], [3.088, 0.68, 22.267], [3.082, 6.951, 18.294], [1.338, 7.045, 21.974], [4.665, 9.651, 19.598], [10.088, 5.931, 22.267], [4.84, 3.264, 23.365], [8.443, 5.789, 18.126], [3.106, 5.682, 20.06], [6.402, 6.325, 16.027], [4.509, 10.153, 15.468], [4.751, 4.596, 16.081], [6.323, 4.539, 10.587], [8.423, 10.022, 16.296], [1.36, 2.979, 18.073], [8.885, 5.782, 13.127], [6.373, 1.768, 17.91], [3.27, 6.628, 16.292], [9.608, 6.981, 11.382], [0.956, 0.724, 14.639], [8.108, 7.686, 14.482], [6.601, 5.808, 20.038], [1.33, 0.439, 18.129], [1.301, 5.687, 18.176], [6.441, 1.528, 11.811], [5.282, 6.71, 11.252], [2.61, 7.439, 14.396]]}, "structure_after_r2SCAN": {"cell_angstrom": [10.5, 10.5, 29.0], "elements": "O O Si O O O O O O Si Si Si Si O O Si O Si O O O Si Si O O Si O O Si O O O O Si O Si Si O O Si O O O O O O O O Si O O O Si O O O O Si Si Si Si O Si Si O O O O O Si O O Hf O O Hf O Hf Hf O O O Hf Hf O O Hf O Hf O Hf O O O Hf O Hf O O O O O Hf O O O O O O O O O O O O O O O O Hf O O Hf Hf O O O Hf O O Hf Hf O O O Hf O O Hf Hf O Hf Hf Hf O O O Y Y O Y O Dy Dy O O Dy O O O O O Dy Y", "tags": "11001001010010001110111011101010100111100110100101100101011000010011101021212121212121112222221211111221222211121111211111121122221122221221212211111111111111111111", "positions_angstrom": [[9.434, 1.829, 15.873], [4.325, 8.505, 9.826], [0.344, 5.976, 6.133], [9.718, 9.804, 5.322], [4.674, 2.514, 10.32], [4.152, 6.838, 7.82], [7.251, 0.693, 5.206], [8.74, 3.858, 11.496], [0.529, 8.757, 7.441], [7.463, 1.235, 10.539], [0.458, 9.596, 8.813], [3.5, 6.407, 6.393], [3.332, 2.892, 13.596], [6.832, 5.11, 6.683], [0.654, 3.058, 7.865], [5.507, 4.121, 6.552], [6.975, 10.464, 9.666], [8.818, 7.889, 10.393], [8.186, 5.271, 9.17], [6.113, 8.684, 7.826], [-0.262, 7.242, 14.014], [4.92, 3.969, 9.671], [7.77, 4.027, 10.167], [4.323, 5.068, 5.936], [3.072, 7.979, 11.879], [3.02, 9.106, 10.734], [5.218, 0.256, 13.508], [5.189, 3.599, 8.06], [0.948, 2.09, 9.088], [5.562, 2.706, 5.68], [2.798, 1.796, 14.698], [8.28, 10.356, 7.41], [8.934, 1.08, 11.199], [6.818, 10.139, 8.093], [4.544, 0.043, 5.29], [9.257, 8.32, 14.681], [3.349, 1.741, 10.807], [6.197, 6.24, 13.072], [9.546, 9.044, 9.532], [5.759, 1.071, 5.843], [3.595, 9.379, 7.44], [3.033, 4.407, 14.046], [7.603, 2.546, 9.543], [9.48, 6.137, 7.063], [1.978, 9.593, 14.606], [8.721, 3.647, 7.414], [3.735, 7.748, 5.431], [1.665, 9.154, 9.824], [0.486, 8.895, 5.806], [8.99, 8.35, 16.273], [0.198, 2.666, 10.37], [1.92, 6.02, 6.611], [4.563, 8.34, 8.244], [7.35, 1.818, 14.187], [1.916, 9.595, 5.362], [4.003, 5.207, 10.086], [0.292, 7.362, 5.237], [6.102, 7.313, 14.332], [6.004, 1.599, 13.279], [8.717, 0.44, 5.938], [3.476, 9.358, 5.812], [0.119, 4.393, 5.655], [10.071, 3.192, 6.649], [9.755, 2.43, 11.664], [9.642, 1.796, 5.936], [0.574, 0.648, 8.437], [3.444, 0.132, 11.056], [2.478, 1.966, 9.465], [2.74, 2.435, 12.121], [8.234, 5.179, 7.55], [7.268, 7.669, 10.581], [5.866, 0.78, 7.439], [6.018, 6.298, 21.877], [8.149, 3.46, 17.503], [4.27, 7.411, 21.586], [9.633, 7.315, 17.997], [6.017, 4.924, 23.349], [4.258, 4.578, 19.319], [0.771, 3.634, 22.977], [7.033, 8.697, 18.279], [2.52, 4.925, 23.348], [5.935, 0.525, 19.633], [7.77, 8.884, 22.973], [2.404, 2.118, 18.156], [0.772, 10.139, 21.391], [8.718, 4.788, 14.488], [7.825, 4.673, 19.225], [5.926, 0.392, 16.146], [2.518, 6.298, 21.875], [2.519, 10.174, 23.349], [9.52, 1.051, 21.873], [9.519, 4.927, 23.35], [2.52, 2.484, 23.404], [6.02, 7.734, 23.402], [0.792, 9.873, 19.199], [0.771, 4.888, 21.394], [7.977, 3.347, 15.456], [9.542, 6.068, 19.746], [4.794, 8.212, 14.185], [3.817, 0.682, 17.604], [9.501, 8.815, 19.34], [7.768, 4.889, 21.394], [7.77, 3.634, 22.977], [0.873, 8.504, 17.657], [9.52, 2.486, 23.401], [2.519, 7.733, 23.4], [4.27, 2.162, 21.587], [9.52, 7.737, 23.401], [4.974, 2.858, 13.429], [4.397, 8.442, 17.876], [-0.061, 2.25, 13.058], [7.768, 10.138, 21.389], [9.53, 9.853, 14.26], [9.616, 0.826, 19.726], [4.296, 5.875, 17.788], [2.486, 0.798, 19.753], [7.769, 7.413, 21.586], [2.51, 3.479, 19.66], [7.968, 0.845, 17.776], [6.032, 7.076, 17.834], [6.066, 3.57, 15.937], [3.911, 3.351, 17.526], [9.65, 2.118, 18.034], [6.019, 1.048, 21.877], [9.534, 3.527, 19.562], [2.502, 8.774, 19.495], [9.519, 10.177, 23.343], [0.771, 8.884, 22.973], [4.269, 10.136, 21.392], [0.771, 2.165, 21.586], [7.843, 10.105, 19.328], [0.763, 4.691, 19.295], [4.27, 4.886, 21.392], [6.02, 2.484, 23.403], [6.02, 10.175, 23.348], [4.27, 8.882, 22.976], [6.045, 3.579, 19.27], [7.769, 2.165, 21.586], [2.519, 1.048, 21.878], [2.515, 7.272, 17.922], [0.769, 7.414, 21.585], [4.117, 9.975, 19.199], [9.519, 6.299, 21.878], [4.27, 3.633, 22.975], [7.888, 6.122, 17.781], [2.526, 6.034, 19.669], [5.998, 6.572, 15.777], [4.095, 10.224, 15.208], [4.288, 4.882, 15.798], [6.276, 4.539, 10.535], [7.91, 10.58, 15.713], [0.818, 3.322, 17.712], [8.557, 6.038, 12.888], [5.8, 2.027, 17.596], [2.765, 6.826, 15.924], [9.752, 6.958, 11.216], [0.659, 0.919, 14.654], [7.681, 7.94, 14.109], [6.023, 6.132, 19.693], [0.815, 0.767, 17.664], [0.704, 6.032, 17.784], [6.512, 1.586, 11.739], [5.09, 6.71, 11.23], [2.097, 7.591, 14.069]]}, "notes_on_the_results": {"known_limit": "Where our DFT code holds a lanthanide's 4f shell in the core, it uses pslibrary's PAW files with an added f projector. That projector was set by agreement with VASP, so a repeat in VASP isn't wholly independent. "}, "run_times": ["melt and quench of 2 cells with the learned potential PET-MAD, 64 runs (164 atoms): 2,441 to 5,552 s each on 4 vCPUs (AMD EPYC, Intel Xeon).", "r²SCAN relaxation in our DFT code, 128 runs (164 atoms): 108 to 2,228 s each on 16 vCPUs (AMD EPYC, Intel Xeon).", "HSE06 single point in our DFT code, 4 runs (164 atoms): 458 to 1,429 s each on 16 vCPUs (AMD EPYC, Intel Xeon)."]}